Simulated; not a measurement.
{"formula": "C2H4N4", "space_group": "Cc", "property": "orbital make-up of the electronic states", "method": {"name": "r²SCAN+rVV10, with Löwdin's projections of the states", "program": "our DFT code", "known_error": "In our tests on 61 crystals, our DFT code and VASP agreed within 0.05 eV on a centre and 1 point on a share nine times in ten, but another choice of orbitals often changes a share by 10 to 60% of itself, and typically moves a centre by 0.1 eV, or by 0.3 for an early metal's d and 0.7 for a metal's p."}, "notes": ["Our DFT code projects the states on free atoms' orbitals, made orthogonal by Löwdin's method, and our own script averages over energy, so counts and shares are approximate.", "A shell's centre is the mean energy of the middle 80% of its filled states, over all its element's atoms, and its marks are the means around their 10% and 90% points. Its count includes its share of the bonds, so a formally empty shell has one too.", "What a shell has below the lowest energy that is counted, as in the 2s bands of N, O and F, is left out, so its count can be short.", "Energies are from the valence-band top, and states are counted down to −12 eV. A shell may have gaps between its marks, so its centre is a mean and needn't be a level. Weight in a distant band can pull a mark far out, and the centre too.", "The shares of the highest filled and the lowest empty state are means over any states that are degenerate with them. Those within 0.3 eV can differ, since a flatter band nearby can outweigh that state.", "The rest of the states lies in shells that aren't named, such as most elements' outer s, or in no orbital, as between the atoms.", "The remaining notes are on the crystal's structure and ground state.", "In a crystal of molecules, the gap in r²SCAN+rVV10 was typically 35 to 45% narrower than by G₀W₀ in our tests."], "caution": "The crystal's structure or ground state is in some doubt; see the notes after the results.", "structure": {"cell": {"a": 4.513, "b": 12.582, "c": 7.067, "beta": 111.67}, "sites": [["C", "4a", 0, 0.0823, 0], ["C", "4a", 0.0581, 0.1956, 0.9722], ["H", "4a", 0.2052, 0.0347, 1.0062], ["H", "4a", -0.0489, 0.0709, 0.1384], ["H", "4a", 0.2941, 0.4459, 0.3712], ["H", "4a", 0.3551, 0.2206, 0.6647], ["N", "4a", 0.0538, 0.3689, -0.0047], ["N", "4a", 0.194, 0.3431, 0.8728], ["N", "4a", 0.201, 0.2362, 0.8548], ["N", "4a", 0.4669, 0.2222, 0.5583]], "relaxed_in": "r²SCAN+rVV10", "starting_structure": "a measured one from the Crystallography Open Database"}, "values": {"filled_shells": {"C 2p": {"electrons_per_atom": 2.8, "centre_eV": -3.66, "lower_mark_eV": -8.1, "upper_mark_eV": -0.6}, "H 1s": {"electrons_per_atom": 0.6, "centre_eV": -4.24, "lower_mark_eV": -8.9, "upper_mark_eV": -1.7}, "N 2p": {"electrons_per_atom": 3.3, "centre_eV": -3.37, "lower_mark_eV": -9.4, "upper_mark_eV": -0.2}}, "shares_within_0.3_eV_of_the_valence_band_top_percent": {"N 2p": 66, "C 2p": 19, "H 1s": 5, "the rest": 11}, "shares_within_0.3_eV_of_the_conduction_band_bottom_percent": {"N 2p": 88, "C 2p": 6, "H 1s": 1, "the rest": 4}, "shares_of_the_highest_filled_state_percent": {"N 2p": 59, "C 2p": 28, "H 1s": 7, "the rest": 5}, "shares_of_the_lowest_empty_state_percent": {"N 2p": 87, "C 2p": 7, "H 1s": 1, "the rest": 5}}, "ground_state": {"method": "r²SCAN+rVV10", "program": "our DFT code", "energy_above_hull_meV_per_atom": 259, "magnetic_order": "none"}, "notes_on_the_results": {"notes": ["The remaining notes are on the crystal's structure and ground state.", "Its volume ends 10% smaller than in the measured structure from which it began. The calculation leaves out thermal and zero-point expansion.", "The crystal lies 259 meV per atom above another structure of this formula, a measured one (COD 4516261) in space group P2_1/c, made of separate C₃H₆N₆ molecules."]}, "run_times": {"this_property": ["Our DFT code, r²SCAN+rVV10 single point with density of states (20 atoms, 144 k-points, 1,764-point k-mesh for the density of states): 57 s on 16 vCPUs (AMD EPYC)."]}}